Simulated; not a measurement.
{"formula": "KNaMg2Si4O10F2", "space_group": "C2/m", "property": "band gap", "method": {"name": "HSE06, without phonons or spin–orbit coupling, but for the values that name the coupling", "program": "dft"}, "structure": {"cell": {"a": 5.291, "b": 9.079, "c": 10.238, "beta": 101.25}, "sites": [["K", "2a", 0, 0, 0], ["Na", "2d", 0, 0.5, 0.5], ["Mg", "4h", 0, 0.1659, 0.5], ["Si", "8j", 0.0816, 0.33, 0.2259], ["O", "4i", 0.447, 0, 0.8307], ["O", "8j", 0.1407, 0.3187, 0.3833], ["O", "8j", 0.1909, 0.2473, 0.8403], ["F", "4i", 0.0945, 0, 0.3913]], "relaxed_in": "r²SCAN", "starting_structure": "a calculated one from the Materials Project"}, "values": {"band_gap_eV": 7.27, "gap_type": "direct", "valence_top_at": "Γ", "conduction_bottom_at": "Γ", "least_direct_gap_eV": 7.27, "band_gap_with_spin_orbit_eV": 7.27}, "ground_state": {"method": "r²SCAN", "program": "dft", "energy_above_hull_meV_per_atom": 0, "band_gap_eV": 6.14, "magnetic_order": "none"}, "notes_on_the_results": {"notes": ["Spin–orbit coupling doesn't change the gap in r²SCAN on this structure, and so is taken not to change HSE06's."], "on_the_method": {"known_error": "In our tests on 19 crystals other than halides to which it gave over 6 eV, HSE06 missed the measured gap, mostly an edge of absorption, by 0.65 eV on average, and was usually too narrow."}}, "run_times": {"this_property": ["HSE06 single point with band energies (20 atoms, 24 k-points, bands at 2 k-points): 22 s on 16 vCPUs (AMD EPYC).", "r²SCAN+SOC single point with band energies (20 atoms, 45 k-points, with a search for the band edges over many further k-points): 24 s on 16 vCPUs (AMD EPYC).", "Together these used 12 vCPU-minutes.", "Of these, the runs added for a study of the band edges with spin–orbit coupling (methods run: r²SCAN+SOC) used 6.4 vCPU-minutes.", "A calculation may also rest on runs that weren't added for it."]}}